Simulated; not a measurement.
{"formula": "Sc2Zr5O13", "space_group": "R3", "property": "piezoelectric response", "method": {"name": "r²SCAN, from the Berry phases and stresses of strained cells, the Born charges and the vibrations at Γ, at 0 K", "program": "dft", "known_error": "In our tests of r²SCAN on three crystals like wurtzite, d₃₃ was 2 to 20% from the measured one, and a soft crystal's coefficients, or those whose electrons' and atoms' parts largely cancel, can be much further off."}, "notes": ["The coefficients are the independent ones of one domain, in Voigt's notation, with x along a and y in the plane of a and b. e is for a held strain, and d for a free crystal. Both change sign in the inverted crystal.", "The remaining notes are on the crystal's structure and ground state.", "The gap in r²SCAN is typically 20 to 30% too narrow, by our tests."], "caution": "Some of these results are doubtful; see the notes after them.", "values": {"largest_longitudinal_e_C_per_m2": 0.73, "largest_longitudinal_d_pC_per_N": 2.9, "largest_shear_d_pC_per_N": 2.7, "size_of_hydrostatic_d_pC_per_N": 1.8, "largest_longitudinal_g_mV_m_per_N": 9.4, "largest_thickness_coupling_k2_percent": 0.6, "largest_shear_thickness_coupling_k2_percent": 0.2, "largest_clamped_film_e31f_C_per_m2": 0.24, "largest_harvesting_figure_GPa": 0.21, "e_C_per_m2": {"e11": 0.04, "e14": 0.07, "e15": 0.07, "e22": -0.01, "e31": 0.22, "e33": 0.73}, "d_pC_per_N": {"d11": 0.2, "d14": 0.5, "d15": 0.7, "d22": 0.1, "d31": -0.5, "d33": 2.9}, "elastic_constants_GPa": {"C11": 342, "C12": 131, "C13": 160, "C33": 309, "C44": 120, "C14": 24.0, "C15": -24.0}}, "structure": {"cell": {"a": 9.57, "c": 17.37}, "sites": [["Sc", "3a", 0, 0, 0], ["Sc", "9b", 0.0394, 0.2648, 0.6652], ["Zr", "3a", 0, 0, 0.4978], ["Zr", "9b", 0.0356, 0.2266, 0.1703], ["Zr", "9b", 0.1041, 0.705, 0.9905], ["Zr", "9b", 0.1473, 0.7061, 0.4848], ["O", "3a", 0, 0, 0.1358], ["O", "3a", 0, 0, 0.8488], ["O", "9b", 0.0168, 0.8189, 0.4358], ["O", "9b", 0.0245, 0.1953, 0.2945], ["O", "9b", 0.0386, 0.2509, 0.791], ["O", "9b", 0.0728, 0.2387, 0.045], ["O", "9b", 0.1173, 0.7013, 0.8643], ["O", "9b", 0.1468, 0.4659, 0.2189], ["O", "9b", 0.1572, 0.6925, 0.3604], ["O", "9b", 0.1671, 0.7324, 0.6123]], "relaxed_in": "r²SCAN", "starting_structure": "a calculated one from the Materials Project"}, "ground_state": {"method": "r²SCAN", "program": "dft", "energy_above_hull_meV_per_atom": 38, "magnetic_order": "none"}, "notes_on_the_results": {"notes": ["The longitudinal e is largest in size along c, at +0.73 C/m². Of that, 0.00 comes from the electrons with the atoms held, and +0.73 from the atoms' shifts, to which the vibration at 75 cm⁻¹ (49% Sc, 27% O and 24% Zr, by kinetic energy) gives +1.05.", "A plate's most nearly longitudinal thickness vibration has a coupling k² of up to 0.6%, with the plate's normal along c. Along it, the static permittivity with the cell held is 34.6, and the stiffness against stretching is 309 GPa. A shear thickness vibration's k² is up to 0.2%, with the normal along (x, y, z) = (0.40, 0.42, 0.81). Its motion is along (x, y, z) = (−0.59, −0.44, 0.68), with an e of 0.25 C/m² in size and a stiffness at zero field of 91.7 GPa. The static permittivity along that normal is 32.2.", "In a film that its substrate holds in the plane, the transverse coefficient e₃₁,f, which is the charge on its faces for a stretch in the plane, is up to 0.24 C/m² in size, with the film's normal along (x, y, z) = (0.70, 0.50, 0.51). With that normal, e₃₁,f is +0.24 C/m² for a stretch along (x, y, z) = (−0.62, 0.09, 0.78), against +0.01 for one across that. Of the +0.24, 0.00 comes from the electrons with the atoms held, and +0.24 from the atoms' shifts, to which the vibration at 75 cm⁻¹ (49% Sc, 27% O and 24% Zr, by kinetic energy) gives +0.33. The harvesting figure e₃₁,f²/ε is up to 0.21 GPa, with the normal along (x, y, z) = (0.69, 0.53, 0.49), where the film's relative permittivity is 29.3.", "In size, the largest longitudinal d is 2.9 pC/N, along c. The largest voltage coefficient g of a plate with electrodes on its faces, which is d over the free crystal's permittivity, both along its normal, is 9.4 mV m/N, along c. The largest shear coefficient of any cut is 2.7 pC/N in size, with the field along (x, y, z) = (0.37, 0.52, 0.77), and the shear in a plane that contains the field. The hydrostatic coefficient, which is the polarisation that an equal pressure on all sides gives, is 1.8 pC/N in size. For a field along the polar axis, in whichever sense gives the larger result, the least of the three principal strain coefficients is −0.5 pC/N. That is no further from zero than its error of 0.8 pC/N, so its sign isn't settled."]}, "run_times": {"this_property": ["r²SCAN DFPT Γ-point phonons, permittivity and Born charges with their ground state (40 atoms, 3×3×3 k-mesh, further k-points of its own for the field's response): 7 s on one H100 GPU.", "r²SCAN single point with Berry-phase polarisation (40 atoms, 3×3×3 k-mesh): 1.7 min on 4 vCPUs (Intel Xeon 6975P-C).", "r²SCAN single point with Berry-phase polarisation, 4 runs (40 atoms, 3×3×3 k-mesh): 63 s to 1.7 min each on 16 vCPUs (AMD EPYC), summing to 5.2 min.", "Together these used 89 vCPU-minutes and 7 s of an H100."]}}